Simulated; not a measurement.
{"formula": "Mg3Au4Zn", "space_group": "P4/mmm", "property": "Bader charges", "method": {"name": "r²SCAN, with Bader's analysis of the density", "program": "our DFT code", "known_error": "In our tests on over 100 crystals, our DFT code's and VASP's mean charges of an element differed by 0.01 e in the median, and by about 0.3 e at most, in perchlorates, where our DFT code's match a calculation with all the electrons."}, "notes": ["Sites are numbered by element in the order of the structure's list, and are given only where an element's atoms differ by 0.05 e or more.", "A Bader charge is not an oxidation state: in a salt it's usually smaller, and in an alloy it also counts how the atoms share the space.", "Our own script averages the atoms' charges, and gives any maximum of the density on a bond between two like atoms of a non-metal or metalloid to those atoms.", "Electrons between the atoms, as in an electride, count as an atom's unless the density has a maximum there.", "The values leave out spin–orbit coupling."], "structure": {"cell": {"a": 3.263, "c": 12.778}, "sites": [["Mg", "1a", 0, 0, 0], ["Mg", "2g", 0, 0, 0.2562], ["Au", "2h", 0.5, 0.5, 0.1287], ["Au", "2h", 0.5, 0.5, 0.3833], ["Zn", "1b", 0, 0, 0.5]], "relaxed_in": "r²SCAN", "starting_structure": "a calculated one from the Alexandria database"}, "values": {"mean_charges_e": {"Mg": 1.62, "Au": -1.36, "Zn": 0.56}, "charges_of_unlike_sites_e": {"Au1": -1.61, "Au2": -1.11}, "mean_basin_volumes_Å3": {"Mg": 5.6, "Au": 26.8, "Zn": 12.0}}, "ground_state": {"method": "r²SCAN", "program": "our DFT code", "energy_above_hull_meV_per_atom": 4, "magnetic_order": "none"}, "run_times": {"this_property": ["Our DFT code, r²SCAN single point with Bader charges (8 atoms, 676 k-points): 22 s on 4 vCPUs (AMD EPYC)."]}}